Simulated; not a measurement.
{"formula": "RaMnO2", "space_group": "P3_121", "property": "relaxed structure and formation energy", "method": {"name": "r²SCAN+U (U = 1.7 eV on Mn)", "program": "dft", "known_error": "On oxides and halides with a U in our tests, it missed measured formation enthalpies by 0.03 eV per atom and volumes by 1% on average."}, "notes": ["DFT took every step of the relaxation. No distortion of lower symmetry was looked for, except any that an order of spins or orbitals brings, so the crystal may be unstable against one.", "The values with spin–orbit coupling rest on a further run, with no atom moved and the spins started along c. All the others leave it out.", "The hull is built from a list of measured and predicted phases of these elements, in the same method. Most of those were relaxed by a learned potential and then loosely by DFT, which in a few left the potential's cell as it was.", "The energies of the metals with a U, and of O₂, F₂ and Cl₂, each have a shift that is fitted to measured formation enthalpies.", "The formation energy is relative to bcc Ra, Mn's fitted energy and O₂'s fitted energy.", "Our list of phases has no other structure of this formula, so none was compared.", "Nearly all the compounds of Ra from which the hull is built are copies of like elements' compounds, so a missing competing phase is likelier than usual.", "Radium has no stable isotope, so this crystal is radioactive.", "Its gap is called direct or indirect in the zone of the magnetic cell, which is twice as large as the crystal's primitive cell and folds its bands.", "In our tests on oxides of divalent Mn or Ni, the gap in r²SCAN with a U was mostly too narrow, by up to 1.8 eV.", "r²SCAN+U can choose the wrong magnetic order, or give one to a crystal that really has none."], "structure": {"cell": {"a": 6.028, "c": 7.037}, "sites": [["Ra", "3a", 0.3451, 0, "1/3"], ["Mn", "3b", 0.4015, 0, "5/6"], ["O", "6c", 0.1335, 0.6926, 0.9664]], "relaxed_in": "r²SCAN+U (U = 1.7 eV on Mn)", "before_relaxation": {"source": "a guess, made by putting other elements into another crystal's structure, with its cell estimated from like compounds, by learned potentials and a fit to DFT's volumes", "space_group": "P3_121", "cell": {"a": 5.947, "c": 6.917}, "sites": [["Ra", "3a", 0.3436, 0, "1/3"], ["Mn", "3b", 0.3822, 0, "5/6"], ["O", "6c", 0.1314, 0.6805, 0.9663]]}}, "values": {"formation_energy_eV_per_atom": -2.365, "energy_above_hull_meV_per_atom": 0, "band_gap_eV": 1.6, "gap_is_direct": false, "least_direct_gap_eV": 1.79, "density_g_per_cm3": 7.04, "volume_Å3_per_atom": 18.46, "magnetic_order": "antiferromagnetic", "kind_of_order_is_decided_in_this_method": true, "net_moment_μB_per_formula_unit": 0.0, "formation_energy_with_spin_orbit_eV_per_atom": -2.366, "band_gap_with_spin_orbit_eV": 1.61, "dimensions_of_bonding": 3, "is_polar": false, "nearest_neighbours_Å": {"Mn–O": 1.98, "Ra–O": 2.79}, "neighbours": {"Ra": "8 O (4 at 2.79, 2 at 3.06 and 2 at 3.27 Å)", "Mn": "4 O (2 at 1.98 and 2 at 2.07 Å) [MnO₄, with angles of 99, 100, 106 and 139°]", "O": "2 Mn at 1.98 and 2.07 Å (154° apart) and 4 Ra (2 at 2.79, 1 at 3.06 and 1 at 3.27 Å)"}, "shortest_distances_of_other_pairs_Å": {"Ra–Mn": 3.35, "Mn–Mn": 3.96}, "lowest_mixture_of_other_formulas": [{"formula": "RaMn2O3", "space_group": "Immm", "share_of_atoms": 0.5, "formation_energy_eV_per_atom": -2.237, "structure_is_by_analogy": true}, {"formula": "Ra2MnO3", "space_group": "C2/c", "share_of_atoms": 0.5, "formation_energy_eV_per_atom": -2.459, "structure_is_by_analogy": true}], "energy_above_that_mixture_meV_per_atom": -17}, "notes_on_the_results": {"notes": ["Through its 8 O, Ra shares faces with 4 Ra and 2 Mn, edges with 2 Ra and 4 Mn, and corners with 8 Ra and 2 Mn. Through its 4 O, Mn shares faces with 2 Ra, edges with 4 Ra, and corners with 2 Ra and 4 Mn (Mn–O–Mn 154°).", "The relaxed crystal is itself among the listed phases, one built by analogy with a form of BaCoO₂.", "Occupations of the d shells' natural orbitals, out of 1 for each spin, with U = 1.7 eV on Mn: Mn, majority 1.00, 0.99 × 2, 0.98, 0.93 and minority 0.12, 0.09, 0.08, 0.07, 0.05."]}, "run_times": {"relaxation_and_ground_state": ["r²SCAN+U single point, 7 runs (12 atoms, spin-polarised): from 44 s (4×4×4 k-mesh) to 2.2 min (6×6×6 k-mesh) on 4 vCPUs (Intel Xeon), summing to 9.4 min.", "r²SCAN+U single point, 7 runs (24 atoms, spin-polarised): from 17 s (50 k-points, light settings) to 40 s (72 k-points, light settings) on 16 vCPUs, summing to 3.6 min.", "r²SCAN+U search for the lowest filling of the orbitals (12 atoms, 18 k-points, spin-polarised, light settings): 48 s on 4 vCPUs (Intel Xeon).", "r²SCAN+U relaxation, 2 runs (spin-polarised, 7 steps): 85 s (24 atoms, 36 k-points) and 86 s (12 atoms, 5×5×5 k-mesh) on 16 vCPUs (Intel Xeon).", "r²SCAN+U single point with band energies, 4 runs (24 atoms, spin-polarised): from 45 s (36 k-points, bands at 10 k-points) to 2.6 min (108 k-points, bands at 26 k-points) on 16 vCPUs (Intel Xeon), summing to 5.4 min.", "r²SCAN+U+SOC single point with band energies (24 atoms, 36 k-points, bands at 10 k-points): 4.4 min on 16 vCPUs (Intel Xeon).", "Together these used 5.0 vCPU-hours."]}}